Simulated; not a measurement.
{"formula": "SrSn5Te7", "space_group": "Cmcm", "property": "orbital make-up of the electronic states", "method": {"name": "r²SCAN+rVV10, with Löwdin's projections of the states", "program": "our DFT code", "known_error": "In our tests on 61 crystals, our DFT code and VASP agreed within 0.05 eV on a centre and 1 point on a share nine times in ten, but another choice of orbitals often changes a share by 10 to 60% of itself, and typically moves a centre by 0.1 eV, or by 0.3 for an early metal's d and 0.7 for a metal's p."}, "notes": ["Our DFT code projects the states on free atoms' orbitals, made orthogonal by Löwdin's method, and our own script averages over energy, so counts and shares are approximate.", "A shell's centre is the mean energy of the middle 80% of its filled states, over all its element's atoms, and its marks are the means around their 10% and 90% points. Its count includes its share of the bonds, so a formally empty shell has one too.", "Energies are from the Fermi level, and states are counted down to −17 eV. A shell may have gaps between its marks, so its centre is a mean and needn't be a level. Weight in a distant band can pull a mark far out, and the centre too.", "Densities of states are of both spins, and are converged to about 5%, except beside narrow peaks and in dips. Those at the Fermi level are averaged over about 0.1 eV, so beside a steep edge they take in its tail.", "The rest of the states lies in shells that aren't named, such as most elements' outer s, or in no orbital, as between the atoms. Most metals' empty p shells aren't projected on, so their neighbours' counts and shares take in part of that weight.", "The empty d shell of Sr is projected on for the shares, and not for the counts.", "The d shell of Sr is wide enough to take in part of the neighbours' states, so its weight at the Fermi level can be too high.", "These states are calculated without spin–orbit coupling, which would split Sn 5p and Te 5p."], "structure": {"cell": {"a": 4.417, "b": 14.53, "c": 26.315}, "sites": [["Sr", "4c", 0, 0.1999, 0.25], ["Sn", "4a", 0, 0, 0], ["Sn", "8f", 0, 0.2744, 0.5737], ["Sn", "8f", 0, 0.4545, 0.1479], ["Te", "4c", 0, 0.5351, 0.25], ["Te", "8f", 0, 0.0969, 0.1097], ["Te", "8f", 0, 0.1823, 0.675], ["Te", "8f", 0, 0.3638, 0.0361]], "relaxed_in": "r²SCAN+rVV10", "starting_structure": "a calculated one from the Alexandria database"}, "values": {"filled_shells": {"Sn 5s": {"electrons_per_atom": 1.8, "centre_eV": -6.33, "lower_mark_eV": -9.9, "upper_mark_eV": -0.9}, "Sn 5p": {"electrons_per_atom": 2.0, "centre_eV": null, "lower_mark_eV": null, "upper_mark_eV": -1.4}, "Te 5s": {"electrons_per_atom": 1.8, "centre_eV": -11.17, "lower_mark_eV": -12.1, "upper_mark_eV": -7.6}, "Te 5p": {"electrons_per_atom": 4.4, "centre_eV": -2.55, "lower_mark_eV": -5.7, "upper_mark_eV": -0.8}}, "states_at_the_fermi_level_per_eV_per_atom": 0.48, "mean_states_per_eV_per_atom_in_ranges_from_the_fermi_level": {"−1.5 to 0 eV": 0.54, "−0.3 to 0 eV": 0.44, "0 to 0.3 eV": 0.39, "0 to 1.5 eV": 0.15}, "shares_at_the_fermi_level_percent": {"Te 5p": 59, "Sn 5s": 24, "Sn 5p": 10, "Sr 4d": 3, "Te 5s": 1, "the rest": 3}, "states_at_the_fermi_level_per_eV_per_atom_of_its_element": {"Sr 4d": 0.18, "Sn 5s": 0.3, "Sn 5p": 0.13, "Te 5s": 0.012, "Te 5p": 0.52}}, "ground_state": {"method": "r²SCAN+rVV10", "program": "our DFT code", "energy_above_hull_meV_per_atom": 28, "magnetic_order": "none"}, "notes_on_the_results": {"notes": ["Part of Sn 5p lies far down, among the s bands, which pull its lower mark down to −11.1 eV, and can pull its centre too, which comes out at −3.98 eV, so neither is given as a value.", "Within 1.5 eV of the Fermi level the density of states, per eV and atom and averaged over about 0.1 eV, is highest (0.85) at the lower end of that range. Unaveraged, it is under 0.002, as in a gap or a very light band, from about +0.62 to +1.02 eV."]}, "run_times": {"this_property": ["Our DFT code, r²SCAN+rVV10 single point with density of states, 2 runs (26 atoms, 243 k-points, 768-point k-mesh for the density of states): 7.0 to 7.6 min each on 16 vCPUs (Intel Xeon).", "Of these, the runs added for the analysis of the shells (methods run: r²SCAN+rVV10) used 1.9 vCPU-hours.", "Of these, the runs added for the analysis of the Fermi level (methods run: r²SCAN+rVV10) used 2.0 vCPU-hours.", "A calculation may also rest on runs that weren't added for it."]}}